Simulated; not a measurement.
{"formula": "RhSbSe", "space_group": "P2_13", "property": "point defect", "of": {"defect": "Se vacancy"}, "method": {"name": "HSE06 supercell at one k-point, with the atoms held where r²SCAN left them after a search in PBEsol, and corrected for its size", "program": "VASP 6.6.1, with our DFT code for the band gap and the permittivities, our DFT code for the step to the valence-band top, and pydefect 0.10.1 for the correction", "known_error": "Seven anion vacancies' levels were 0.5 eV from measured ones on average. Any check of this hybrid's levels against measurement, here or in the notes, used r²SCAN's step from the supercell's highest filled level to the valence-band top. None was repeated with the hybrid's own step, which is used here. That step is calculated in our DFT code, and is taken to be the same in VASP."}, "caution": "Some of these results are doubtful; see the notes after them.", "structure": {"cell": {"a": 6.224}, "sites": [["Rh", "4a", 0.2539, 0.2539, 0.2539], ["Sb", "4a", 0.6271, 0.6271, 0.6271], ["Se", "4a", 0.8713, 0.8713, 0.8713]], "relaxed_in": "r²SCAN", "starting_structure": "a calculated one from the Materials Project"}, "values": {"host_band_gap_eV": 1.19, "stable_charges": [2, 1, 0], "transition_levels": [{"charges": "+2/+1", "above_valence_band_eV": 0.29, "below_conduction_band_eV": 0.9}, {"charges": "+1/0", "above_valence_band_eV": 0.36, "below_conduction_band_eV": 0.83}]}, "ground_state": {"method": "r²SCAN", "program": "our DFT code", "energy_above_hull_meV_per_atom": 0, "magnetic_order": "none"}, "notes_on_the_results": {"notes": ["Charges from +2 to −2 were calculated, in a supercell of 48 atoms whose images lie 10.8 Å apart. There, at one mean-value k-point, away from Γ, VASP relaxed 14 defect structures with PBEsol, and then, with r²SCAN, the best at each charge that the defect held. A relaxation stops, often at its first step in the second functional, once it is predicted to gain under 4 meV more in the first or 8 meV in the second, and that gain is counted. One that runs out of steps may have up to 50 meV left. The size correction (after Kumagai and Oba) uses a static permittivity of 25.", "VASP then ran HSE06 on three of the defect's structures and on the perfect cell, with the atoms held. Those are the states that were stable in r²SCAN or might become so, and the hybrid hasn't tested any other charge. The valence-band top is the perfect cell's highest level, moved by HSE06's own step from its k-point to the true top, and the gap of 1.2 eV is HSE06's by our DFT code. These values leave out spin–orbit coupling, which narrows the ground state's gap by 0.05 eV. The step from the perfect cell's highest filled level to the valence-band top is 0.34 eV, by two HSE06 runs in our DFT code on r²SCAN's structures: the perfect supercell at its one k-point, and the crystal's own cell on a k-mesh. Having only one k-point shifts that level, usually downwards through the exact exchange, and counting the step from it cancels that error.", "As the Fermi level rises through the gap, the defect's charge goes from +2 to +1, then 0. (+2/+1) lies 0.29 eV above the valence-band top and 0.90 eV below the conduction-band bottom. (+1/0) lies 0.36 eV above the valence-band top and 0.83 eV below the conduction-band bottom. No negative state was found to be stable in the gap.", "Counting from the valence-band top, the study from r²SCAN's energies, in the same gap, has (+2/+1) at 0.34 eV; (+1/0) at 0.40 eV.", "At a charge of 0, its 3 nearest Rh (at first 2.57 Å away) move about 0.05 Å outwards, and its nearest Sb (at first 2.63 Å away) moves about 0.5 Å inwards. At a charge of +1, with one unpaired electron and 31% of the atoms' spin on one Sb, its 3 nearest Rh (at first 2.57 Å away) move about 0.1 Å outwards, and its nearest Sb (at first 2.63 Å away) moves about 0.1 Å inwards. At a charge of +2, its 3 nearest Rh (at first 2.57 Å away) move about 0.1 Å outwards, and its nearest Sb (at first 2.63 Å away) moves about 0.1 Å outwards.", "That near the valence-band top, and at so high a charge, (+2/+1) may not lie in the gap at all, given the error of the correction for the cell's size.", "The charge +1 is stable by only 0.04 eV, which is within this method's error, so it may not be stable at all.", "The remaining notes are on the crystal's structure and ground state.", "Without spin–orbit coupling, a narrow gap in r²SCAN of a compound of Sb, Te, Hg or Tl can be too wide as well as too narrow."]}, "run_times": {"this_property": ["Our DFT code, HSE06 single point with band energies (12 atoms, 54 k-points, bands at 5 k-points): 1.7 min on 16 vCPUs (AMD EPYC).", "Our DFT code, HSE06 single point (12 atoms, 54 k-points): 33 s on 16 vCPUs (AMD EPYC).", "Our DFT code, r²SCAN single point with band energies (12 atoms, 5×5×5 k-mesh, bands at 4 k-points): 10 s on 4 vCPUs (AMD EPYC).", "Our DFT code, r²SCAN DFPT Γ-point phonons, permittivity and Born charges with their ground state (12 atoms, 5×5×5 k-mesh, further k-points of its own for the field's response): 73 s on 16 vCPUs (AMD EPYC).", "pydefect, finite-size charge corrections, 15 runs: 2 to 3 s each on 4 vCPUs, summing to 35 s.", "Our DFT code, HSE06 single point of the perfect supercell for the step to the valence-band top (48 atoms, 1 k-point): 26 s on 16 vCPUs (Intel Xeon).", "Our DFT code, HSE06 single point with band edges for the step to the valence-band top (12 atoms, 64 k-points): 33 s on 16 vCPUs (Intel Xeon).", "Its runs, timed or not, include those on the perfect crystal, and the semilocal search for the defect's structures."]}}